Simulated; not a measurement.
{"formula": "NaCN", "space_group": "Pmmn", "property": "surface energy and band edges", "of": {"face": "(1 0 1)", "termination": "CN, with Na at 0.25 Å beneath it as cut"}, "method": {"name": "r²SCAN on a slab, with HSE06 for the band edges that are marked so", "program": "dft", "known_error": "In our tests on ten faces, ionisation energies were on average 0.4 eV off in HSE06 and 0.8 in r²SCAN, and up to 1.1 and 1.7 too low (MgO), and seven faces' affinities 0.3 and 0.4 eV off on average, and up to 0.9 and 1.2; the surface energy is untested."}, "notes": ["The band edges are the crystal's own, and leave out the face's states in the gap.", "The cut breaks 6.1 Na–C (2.68 Å) and 6.1 Na–N (2.48 Å) bonds per nm², for the two new faces together.", "The slab is bare and stoichiometric. A learned potential (PET-OMat) chose its cut and starting positions, from which r²SCAN relaxed it, with its middle held. A reconstruction may have been missed.", "The remaining notes are on the crystal's structure and ground state.", "The gap in r²SCAN is typically 20 to 30% too narrow, by our tests."], "caution": "The crystal's structure or ground state is in some doubt; see the notes after the results.", "structure": {"origin_choice": 2, "cell": {"a": 3.604, "b": 5.392, "c": 4.853}, "sites": [["Na", "2a", 0.25, 0.25, 0.2147], ["C", "2b", 0.25, 0.75, 0.3768], ["N", "2b", 0.25, 0.75, 0.1361]], "relaxed_in": "r²SCAN", "starting_structure": "a calculated one from the Materials Project", "slab": {"atoms": 42, "thickness_A": 20.3, "surface_cell": {"a": 5.39, "b": 6.04, "gamma": 90.0}}}, "values": {"surface_energy_J_per_m2": 0.18, "ionisation_energy_eV": 7.06, "electron_affinity_eV": 1.39, "ionisation_energy_hse06_eV": 7.81, "electron_affinity_hse06_eV": 0.96, "gap_at_face_eV": 5.51, "filled_surface_states_above_valence_top_eV": 0.16, "tensile_surface_stress_averaged_over_directions_N_per_m": 0.1, "outer_atoms_move_out_from_slab_middle_A": {"N": -0.14, "C": -0.13}}, "ground_state": {"method": "r²SCAN", "program": "dft", "energy_above_hull_meV_per_atom": 191, "magnetic_order": "none"}, "notes_on_the_results": {"notes": ["The remaining notes are on the crystal's structure and ground state.", "Learned potentials relaxed some other structures of this formula and put them higher, and DFT didn't calculate them, so one may still be lower."]}, "run_times": {"this_property": ["The learned potential PET-OMat, first guess at the structure, which DFT may not use (6 atoms): 10 s on 4 vCPUs (AMD EPYC).", "The learned potential PET-OMat, screening and relaxations of candidate slabs, 3 runs (at most 128 atoms): from 60 s (1 face) to 3.2 min (12 faces) on 16 vCPUs, summing to 5.6 min.", "r²SCAN relaxation in a fixed cell, 8 runs (cell with vacuum): from 6 s (18 atoms, 20 k-points, 4 steps) to 18 s (42 atoms, 9 k-points, 7 steps) on 16 vCPUs (AMD EPYC), summing to 84 s.", "r²SCAN single point, 10 runs: from 3 s (6 atoms, 150 k-points) to 18 s (30 atoms, 16 k-points, cell with vacuum) on 4 vCPUs (AMD EPYC), summing to 93 s.", "r²SCAN single point, 5 runs (16 k-points, cell with vacuum): from 8 s (30 atoms) to 12 s (42 atoms) on 16 vCPUs (AMD EPYC), summing to 47 s.", "r²SCAN single point with band energies, 4 runs (cell with vacuum): from 6 s (24 atoms, 30 k-points, bands at 33 k-points) to 22 s (42 atoms, 16 k-points, bands at 20 k-points) on 16 vCPUs (AMD EPYC), summing to 67 s.", "r²SCAN single point with band energies, 2 runs (6 atoms, bands at 1 k-point): 3 s (54 k-points) and 4 s (72 k-points) on 4 vCPUs (AMD EPYC).", "HSE06 single point with band energies (6 atoms, 54 k-points, bands at 4 k-points): 6 s on 16 vCPUs (AMD EPYC).", "HSE06 single point, 4 runs (cell with vacuum): from 7 s (18 atoms, 12 k-points) to 15 s (30 atoms, 4 k-points) on 16 vCPUs (AMD EPYC), summing to 47 s.", "Together these used 2.7 vCPU-hours.", "These runs were for 4 cuts of its faces together."]}}